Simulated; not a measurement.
{"formula": "Ba8As5H", "space_group": "I-4", "property": "spin–orbit splittings at the band edges", "method": {"name": "r²SCAN with spin–orbit coupling", "program": "dft", "known_error": "In our tests on 11 semiconductors with no atom heavier than tellurium, r²SCAN's split-off energies were typically 5% under the measured ones (in Carrier and Wei, arXiv:cond-mat/0403409), while its gaps are usually too narrow, and its spin splittings have had only one test against measurement (Sakano et al., arXiv:1205.3005)."}, "notes": ["The bands, and so the gap, were made self-consistent with spin–orbit coupling, with no atom moved.", "Coordinates of k are in the reciprocal axes of the conventional cell.", "The remaining notes are on the crystal's structure and ground state.", "The gap in r²SCAN+rVV10 is typically 20 to 30% too narrow, by our tests."], "values": {"r²SCAN_gap_without_the_coupling_eV": 1.5, "r²SCAN_gap_with_the_coupling_eV": 1.44, "valence_top_at": "near k = (0.04, 0.17, 0)", "conduction_bottom_at": "near k = (0, 0, 0.17)", "valence_spin_splitting_meV": 72, "valence_spin_splitting_coefficient_α_eV_Å": 0.38, "conduction_spin_splitting_meV": 0}, "structure": {"cell": {"a": 9.857, "c": 9.902}, "sites": [["Ba", "8g", 0.0698, 0.3143, 0.9339], ["Ba", "8g", 0.072, 0.1788, 0.3049], ["As", "2a", 0, 0, 0], ["As", "8g", 0.1278, 0.2469, 0.6224], ["H", "2c", 0, 0.5, 0.25]], "relaxed_in": "r²SCAN+rVV10", "starting_structure": "a calculated one from the Alexandria database"}, "ground_state": {"method": "r²SCAN+rVV10", "program": "dft", "energy_above_hull_meV_per_atom": 18, "magnetic_order": "none"}, "notes_on_the_results": {"notes": ["Without the coupling, neither edge is a threefold level that lies clear of the other bands, so no split-off energy is given.", "Spins at the valence edge: the band's two branches lie 72 meV apart. The edge lies 0.110 Å⁻¹ from Γ, where time reversal makes them meet, and 31 meV higher than the band there. Near Γ they part by 2αk, with a linear coefficient α of 0.38 eV Å across [0 0 1] and next to nothing along it. The spins turn the opposite way to k as k goes round the point, in Dresselhaus's pattern. Their component along any one axis makes up at most 50% of their squared length, with each direction of k weighted by its splitting squared. Rashba's pattern makes up 0% of the spins' squared length, with the same weights.", "Spins at the conduction edge: the band's two branches lie within 1 meV of each other. The edge lies 0.106 Å⁻¹ from Γ, where time reversal makes them meet, and 26 meV lower than the band there. That is more than the splitting, so the edge has been moved by something else, and no linear coefficient describes it."]}, "run_times": {"this_property": ["r²SCAN single point, 2 runs (14 atoms): 12 s (3×3×3 k-mesh) and 27 s (96 k-points) on 4 vCPUs (Intel Xeon).", "r²SCAN single point with band energies, 2 runs (14 atoms, 3×3×3 k-mesh): 19 s (bands at 45 k-points) and 22 s (bands at 34 k-points) on 16 vCPUs (Intel Xeon).", "r²SCAN single point with band energies, 2 runs (14 atoms, 3×3×3 k-mesh): 26 s (bands at 13 k-points) and 38 s (bands at 15 k-points) on 4 vCPUs (Intel Xeon).", "r²SCAN+SOC single point with band energies (14 atoms, 3×3×3 k-mesh, with a search for the band edges over many further k-points): 70 s on 16 vCPUs (Intel Xeon).", "Together these used 36 vCPU-minutes."]}}